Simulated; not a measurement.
{"material": "amorphous Y₀.₉Ta₀.₁O₁.₆ on GaN", "family": "amorphous insulators on GaN and silicon carbide", "design": {"channel": "GaN", "host": "Y", "guest": "Ta", "share": 0.1, "nitrogen": 0}, "what": "one periodic stack of amorphous Y₀.₉Ta₀.₁O₁.₆ and GaN(0001), with two interfaces", "formula": "Ga120Ta4Y36H18N120O73", "method": "Quenched from the melt with the learned potential PET-MAD, and partly relaxed in r²SCAN with the channel's inner planes held. The barriers use this stack's line-up, HSE06 edges for the channel, and dielectric-dependent PBE0 edges for the vibrating glass. The channel is two mirrored halves, whose backs are capped with hydrogen and face each other across a gap.", "check_against_measurements": {"summary": "Barriers for holes were compared with 18 photoemission values from three groups, mostly of simple oxides on GaN. A change of insulator within one group's values was 0.63 eV off, against 1.03 eV for predicting no change, but among the metal oxides alone it was hardly better than predicting no change. Barriers for electrons failed the same check (1.6 eV off, no better than no change), and oxynitrides, the interface's own dipole and the other properties are unchecked.", "properties": {"barrier for holes": {"bar": "missed, with an error in a change of 0.63 eV, where 0.5 was allowed and predicting no change gives 1.03", "least_change_taken_as_resolved": "0.65 eV"}}, "failed": {"barrier for electrons": "an error in a change of 1.63 eV, against a bar of 0.50 and 1.60 for predicting no change"}}, "known_limit": "Against 12 measured cases on GaN and SiC, ten of this method's conduction edges were within about 0.8 eV, as often high as low. MgO's was about 3 eV too low, and that of an oxide of Al and Ti 1.5 eV too high. So a change in the barrier for electrons between insulators was no better than predicting none.", "caveats": ["By our own rule, a cell is partly crystallised if its cations' strongest Bragg peak is over half a perfect crystal's. Glassy ones have 0.15 to 0.4 of it, and some lie between.", "The hybrid's gaps of these glasses can miss those of real films by about 2 eV either way. Silica's is 9.9 eV against a measured 8.9 (Afanas'ev and Stesmans, 2000), and MgO's barriers on GaN are 2.3 eV for holes and 0.1 for electrons, against a measured 1.2 and 2.8 (Supardan and colleagues, 2019)."], "quench_ps": 13.8, "partly_crystallised": false, "strongest_bragg_peak_of_the_cations": 0.398, "barriers_ev": {"electrons": 1.326, "holes": 1.252}, "r2scan_gap_at_one_k_point_ev": 2.152, "largest_force_left_ev_angstrom": 0.059, "structure_from_learned_potential": {"lattice_angstrom": [[9.567, 5.524, 0.0], [-9.567, 5.524, 0.0], [0.0, 0.0, 45.843]], "sites_fractional": [["Ga", 0.9976, 0.5047, 0.6106], ["Ga", 0.1669, 0.8367, 0.612], ["Ga", 0.007, 0.0063, 0.6103], ["Ga", 0.1629, 0.3391, 0.6118], ["Ga", 0.326, 0.667, 0.6118], ["Ga", 0.3373, 0.1709, 0.6142], ["Ga", 0.4968, 0.5019, 0.6143], ["Ga", 0.6741, 0.8386, 0.6126], ["Ga", 0.5091, 0.0042, 0.6125], ["Ga", 0.6708, 0.3349, 0.6124], ["Ga", 0.8231, 0.6614, 0.6113], ["Ga", 0.838, 0.166, 0.6122], ["N", 0.1648, 0.6707, 0.597], ["N", 0.3383, 0.0043, 0.5992], ["N", 0.1732, 0.1752, 0.5983], ["N", 0.3321, 0.5026, 0.5984], ["N", 0.5014, 0.8323, 0.5996], ["N", 0.5025, 0.3375, 0.5995], ["N", 0.6605, 0.6676, 0.5982], ["N", 0.8367, 0.001, 0.5972], ["N", 0.6725, 0.1691, 0.5979], ["N", 0.8318, 0.5008, 0.5968], ["N", 0.9963, 0.8325, 0.5986], ["N", 0.9973, 0.3363, 0.5977], ["Ga", 0.1666, 0.6673, 0.5549], ["Ga", 0.3343, 0.001, 0.5561], ["Ga", 0.1686, 0.1685, 0.5556], ["Ga", 0.3337, 0.5003, 0.5558], ["Ga", 0.5003, 0.8331, 0.5561], ["Ga", 0.5003, 0.334, 0.5564], ["Ga", 0.6653, 0.6665, 0.5556], ["Ga", 0.8333, 0.9999, 0.555], ["Ga", 0.6676, 0.1672, 0.5556], ["Ga", 0.8329, 0.4997, 0.5549], ["Ga", 0.9993, 0.8327, 0.5556], ["Ga", 0.9995, 0.3335, 0.5552], ["N", 0.0, 0.5, 0.5414], ["N", 0.1667, 0.8333, 0.5414], ["N", 0.0, 0.0, 0.5414], ["N", 0.1667, 0.3333, 0.5414], ["N", 0.3333, 0.6667, 0.5414], ["N", 0.3333, 0.1667, 0.5414], ["N", 0.5, 0.5, 0.5414], ["N", 0.6667, 0.8333, 0.5414], ["N", 0.5, 0.0, 0.5414], ["N", 0.6667, 0.3333, 0.5414], ["N", 0.8333, 0.6667, 0.5414], ["N", 0.8333, 0.1667, 0.5414], ["Ga", 0.0, 0.5, 0.4987], ["Ga", 0.1667, 0.8333, 0.4987], ["Ga", 0.0, 0.0, 0.4987], ["Ga", 0.1667, 0.3333, 0.4987], ["Ga", 0.3333, 0.6667, 0.4987], ["Ga", 0.3333, 0.1667, 0.4987], ["Ga", 0.5, 0.5, 0.4987], ["Ga", 0.6667, 0.8333, 0.4987], ["Ga", 0.5, 0.0, 0.4987], ["Ga", 0.6667, 0.3333, 0.4987], ["Ga", 0.8333, 0.6667, 0.4987], ["Ga", 0.8333, 0.1667, 0.4987], ["N", 0.1667, 0.6667, 0.4848], ["N", 0.3333, 1.0, 0.4848], ["N", 0.1667, 0.1667, 0.4848], ["N", 0.3333, 0.5, 0.4848], ["N", 0.5, 0.8333, 0.4848], ["N", 0.5, 0.3333, 0.4848], ["N", 0.6667, 0.6667, 0.4848], ["N", 0.8333, 1.0, 0.4848], ["N", 0.6667, 0.1667, 0.4848], ["N", 0.8333, 0.5, 0.4848], ["N", 0.0, 0.8333, 0.4848], ["N", 1.0, 0.3333, 0.4848], ["Ga", 0.1667, 0.6667, 0.4421], ["Ga", 0.3333, 1.0, 0.4421], ["Ga", 0.1667, 0.1667, 0.4421], ["Ga", 0.3333, 0.5, 0.4421], ["Ga", 0.5, 0.8333, 0.4421], ["Ga", 0.5, 0.3333, 0.4421], ["Ga", 0.6667, 0.6667, 0.4421], ["Ga", 0.8333, 1.0, 0.4421], ["Ga", 0.6667, 0.1667, 0.4421], ["Ga", 0.8333, 0.5, 0.4421], ["Ga", 0.0, 0.8333, 0.4421], ["Ga", 1.0, 0.3333, 0.4421], ["N", 0.0, 0.5, 0.4281], ["N", 0.1667, 0.8333, 0.4281], ["N", 0.0, 0.0, 0.4281], ["N", 0.1667, 0.3333, 0.4281], ["N", 0.3333, 0.6667, 0.4281], ["N", 0.3333, 0.1667, 0.4281], ["N", 0.5, 0.5, 0.4281], ["N", 0.6667, 0.8333, 0.4281], ["N", 0.5, 0.0, 0.4281], ["N", 0.6667, 0.3333, 0.4281], ["N", 0.8333, 0.6667, 0.4281], ["N", 0.8333, 0.1667, 0.4281], ["Ga", 0.0, 0.5, 0.3854], ["Ga", 0.1667, 0.8333, 0.3854], ["Ga", 0.0, 0.0, 0.3854], ["Ga", 0.1667, 0.3333, 0.3854], ["Ga", 0.3333, 0.6667, 0.3854], ["Ga", 0.3333, 0.1667, 0.3854], ["Ga", 0.5, 0.5, 0.3854], ["Ga", 0.6667, 0.8333, 0.3854], ["Ga", 0.5, 0.0, 0.3854], ["Ga", 0.6667, 0.3333, 0.3854], ["Ga", 0.8333, 0.6667, 0.3854], ["Ga", 0.8333, 0.1667, 0.3854], ["N", 0.1667, 0.6667, 0.3715], ["N", 0.3333, 1.0, 0.3715], ["N", 0.1667, 0.1667, 0.3715], ["N", 0.3333, 0.5, 0.3715], ["N", 0.5, 0.8333, 0.3715], ["N", 0.5, 0.3333, 0.3715], ["N", 0.6667, 0.6667, 0.3715], ["N", 0.8333, 1.0, 0.3715], ["N", 0.6667, 0.1667, 0.3715], ["N", 0.8333, 0.5, 0.3715], ["N", 0.0, 0.8333, 0.3715], ["N", 1.0, 0.3333, 0.3715], ["H", 0.3333, 1.0, 0.3492], ["H", 0.1667, 0.1667, 0.3492], ["H", 0.3333, 0.5, 0.3492], ["H", 0.5, 0.8333, 0.3492], ["H", 0.6667, 0.6667, 0.3492], ["H", 0.6667, 0.1667, 0.3492], ["H", 0.8333, 0.5, 0.3492], ["H", 0.0, 0.8333, 0.3492], ["H", 1.0, 0.3333, 0.3492], ["Ga", 0.9967, 0.5, 0.998], ["Ga", 0.17, 0.8326, 0.999], ["Ga", 0.0046, 0.9977, 0.0025], ["Ga", 0.1686, 0.3291, 0.0026], ["Ga", 0.3232, 0.6575, 0.9995], ["Ga", 0.3391, 0.1616, 0.9977], ["Ga", 0.4984, 0.5009, 0.9989], ["Ga", 0.6684, 0.8332, 0.0011], ["Ga", 0.5086, 0.0012, 0.9981], ["Ga", 0.6669, 0.3364, 0.9991], ["Ga", 0.8341, 0.6654, 0.9981], ["Ga", 0.836, 0.1668, 0.0089], ["N", 0.1622, 0.6628, 0.0139], ["N", 0.3399, 0.998, 0.0132], ["N", 0.1733, 0.1637, 0.0147], ["N", 0.3333, 0.4983, 0.0146], ["N", 0.4966, 0.8286, 0.0128], ["N", 0.4992, 0.3329, 0.0128], ["N", 0.6683, 0.6656, 0.0137], ["N", 0.8355, 0.9996, 0.0154], ["N", 0.6693, 0.1699, 0.0143], ["N", 0.8329, 0.4999, 0.0135], ["N", 0.001, 0.8282, 0.014], ["N", 0.0017, 0.3359, 0.0145], ["Ga", 0.1661, 0.6665, 0.0562], ["Ga", 0.3338, 0.9998, 0.0558], ["Ga", 0.1687, 0.1662, 0.0569], ["Ga", 0.3346, 0.5008, 0.0568], ["Ga", 0.4987, 0.8326, 0.0559], ["Ga", 0.4991, 0.3331, 0.0558], ["Ga", 0.6672, 0.6657, 0.0562], ["Ga", 0.8335, 0.998, 0.0582], ["Ga", 0.6644, 0.1671, 0.0574], ["Ga", 0.8336, 0.5005, 0.056], ["Ga", 0.0001, 0.8311, 0.0564], ["Ga", 0.0022, 0.3365, 0.0577], ["N", 0.0, 0.5, 0.0706], ["N", 0.1667, 0.8333, 0.0706], ["N", 0.0, 0.0, 0.0706], ["N", 0.1667, 0.3333, 0.0706], ["N", 0.3333, 0.6667, 0.0706], ["N", 0.3333, 0.1667, 0.0706], ["N", 0.5, 0.5, 0.0706], ["N", 0.6667, 0.8333, 0.0706], ["N", 0.5, 0.0, 0.0706], ["N", 0.6667, 0.3333, 0.0706], ["N", 0.8333, 0.6667, 0.0706], ["N", 0.8333, 0.1667, 0.0706], ["Ga", 0.0, 0.5, 0.1133], ["Ga", 0.1667, 0.8333, 0.1133], ["Ga", 0.0, 0.0, 0.1133], ["Ga", 0.1667, 0.3333, 0.1133], ["Ga", 0.3333, 0.6667, 0.1133], ["Ga", 0.3333, 0.1667, 0.1133], ["Ga", 0.5, 0.5, 0.1133], ["Ga", 0.6667, 0.8333, 0.1133], ["Ga", 0.5, 0.0, 0.1133], ["Ga", 0.6667, 0.3333, 0.1133], ["Ga", 0.8333, 0.6667, 0.1133], ["Ga", 0.8333, 0.1667, 0.1133], ["N", 0.1667, 0.6667, 0.1273], ["N", 0.3333, 1.0, 0.1273], ["N", 0.1667, 0.1667, 0.1273], ["N", 0.3333, 0.5, 0.1273], ["N", 0.5, 0.8333, 0.1273], ["N", 0.5, 0.3333, 0.1273], ["N", 0.6667, 0.6667, 0.1273], ["N", 0.8333, 1.0, 0.1273], ["N", 0.6667, 0.1667, 0.1273], ["N", 0.8333, 0.5, 0.1273], ["N", 0.0, 0.8333, 0.1273], ["N", 1.0, 0.3333, 0.1273], ["Ga", 0.1667, 0.6667, 0.17], ["Ga", 0.3333, 1.0, 0.17], ["Ga", 0.1667, 0.1667, 0.17], ["Ga", 0.3333, 0.5, 0.17], ["Ga", 0.5, 0.8333, 0.17], ["Ga", 0.5, 0.3333, 0.17], ["Ga", 0.6667, 0.6667, 0.17], ["Ga", 0.8333, 1.0, 0.17], ["Ga", 0.6667, 0.1667, 0.17], ["Ga", 0.8333, 0.5, 0.17], ["Ga", 0.0, 0.8333, 0.17], ["Ga", 1.0, 0.3333, 0.17], ["N", 0.0, 0.5, 0.1839], ["N", 0.1667, 0.8333, 0.1839], ["N", 0.0, 0.0, 0.1839], ["N", 0.1667, 0.3333, 0.1839], ["N", 0.3333, 0.6667, 0.1839], ["N", 0.3333, 0.1667, 0.1839], ["N", 0.5, 0.5, 0.1839], ["N", 0.6667, 0.8333, 0.1839], ["N", 0.5, 0.0, 0.1839], ["N", 0.6667, 0.3333, 0.1839], ["N", 0.8333, 0.6667, 0.1839], ["N", 0.8333, 0.1667, 0.1839], ["Ga", 0.0, 0.5, 0.2266], ["Ga", 0.1667, 0.8333, 0.2266], ["Ga", 0.0, 0.0, 0.2266], ["Ga", 0.1667, 0.3333, 0.2266], ["Ga", 0.3333, 0.6667, 0.2266], ["Ga", 0.3333, 0.1667, 0.2266], ["Ga", 0.5, 0.5, 0.2266], ["Ga", 0.6667, 0.8333, 0.2266], ["Ga", 0.5, 0.0, 0.2266], ["Ga", 0.6667, 0.3333, 0.2266], ["Ga", 0.8333, 0.6667, 0.2266], ["Ga", 0.8333, 0.1667, 0.2266], ["N", 0.1667, 0.6667, 0.2406], ["N", 0.3333, 1.0, 0.2406], ["N", 0.1667, 0.1667, 0.2406], ["N", 0.3333, 0.5, 0.2406], ["N", 0.5, 0.8333, 0.2406], ["N", 0.5, 0.3333, 0.2406], ["N", 0.6667, 0.6667, 0.2406], ["N", 0.8333, 1.0, 0.2406], ["N", 0.6667, 0.1667, 0.2406], ["N", 0.8333, 0.5, 0.2406], ["N", 0.0, 0.8333, 0.2406], ["N", 1.0, 0.3333, 0.2406], ["H", 0.3333, 1.0, 0.2628], ["H", 0.1667, 0.1667, 0.2628], ["H", 0.3333, 0.5, 0.2628], ["H", 0.5, 0.8333, 0.2628], ["H", 0.6667, 0.6667, 0.2628], ["H", 0.6667, 0.1667, 0.2628], ["H", 0.8333, 0.5, 0.2628], ["H", 0.0, 0.8333, 0.2628], ["H", 1.0, 0.3333, 0.2628], ["O", 0.1457, 0.3059, 0.9635], ["O", 0.0551, 0.3321, 0.8552], ["Y", 0.6005, 0.8252, 0.8716], ["Ta", 0.1311, 0.5067, 0.6775], ["O", 0.5261, 0.5776, 0.7832], ["O", 0.3864, 0.7139, 0.7579], ["Y", 0.4655, 0.3757, 0.8045], ["Y", 0.9761, 0.2326, 0.7403], ["Y", 0.4487, 0.709, 0.8069], ["Y", 0.9501, 0.5266, 0.7368], ["Y", 0.4942, 0.7114, 0.9384], ["O", 0.9164, 0.2621, 0.9081], ["Y", 0.4079, 0.161, 0.7401], ["O", 0.0065, 0.5287, 0.651], ["O", 0.9868, 0.8713, 0.8136], ["O", 0.6803, 0.8476, 0.9614], ["O", 0.1153, 0.58, 0.8971], ["O", 0.6946, 0.7503, 0.8383], ["O", 0.9835, 0.4896, 0.9576], ["O", 0.3397, 0.1417, 0.9571], ["O", 0.385, 0.1884, 0.8355], ["Y", 0.6346, 0.4856, 0.9309], ["O", 0.4448, 0.824, 0.9043], ["O", 0.7806, 0.0434, 0.708], ["Ta", 0.3004, 0.8099, 0.7389], ["Y", 0.0482, 0.9589, 0.733], ["Y", 0.7511, 0.0578, 0.8182], ["O", 0.0055, 0.9924, 0.9632], ["O", 0.2054, 0.1076, 0.7653], ["O", 0.5362, 0.1732, 0.7032], ["O", 0.2858, 0.5051, 0.6984], ["O", 0.6829, 0.3282, 0.6523], ["O", 0.4999, 0.5209, 0.9586], ["Y", 0.9694, 0.7011, 0.6747], ["Y", 0.1701, 0.1587, 0.9384], ["Y", 0.9424, 0.4529, 0.8674], ["O", 0.3416, 0.1737, 0.6551], ["O", 0.1651, 0.8477, 0.6519], ["O", 0.2675, 0.3538, 0.8183], ["Y", 0.4869, 0.7001, 0.6759], ["Y", 0.2832, 0.7515, 0.866], ["Ta", 0.8758, 0.9935, 0.6755], ["O", 0.5373, 0.0115, 0.6524], ["O", 0.9925, 0.0341, 0.9069], ["O", 0.1348, 0.6529, 0.7041], ["O", 0.1829, 0.3094, 0.9034], ["O", 0.4327, 0.8488, 0.7071], ["O", 0.1449, 0.364, 0.652], ["Y", 0.0673, 0.8908, 0.8655], ["Y", 0.8447, 0.8515, 0.9335], ["O", 0.9564, 0.6558, 0.8528], ["O", 0.0267, 0.0433, 0.6501], ["Y", 0.7513, 0.3721, 0.7948], ["O", 0.1258, 0.7121, 0.7601], ["O", 0.3968, 0.9622, 0.7651], ["O", 0.2026, 0.8695, 0.8975], ["O", 0.8478, 0.1384, 0.6521], ["Y", 0.1044, 0.4053, 0.805], ["Y", 0.373, 0.9714, 0.9304], ["O", 0.8328, 0.6633, 0.9569], ["Y", 0.6435, 0.8701, 0.7397], ["O", 0.2288, 0.8808, 0.8353], ["O", 0.8027, 0.0438, 0.8651], ["O", 0.6454, 0.8887, 0.7877], ["Y", 0.4242, 0.0344, 0.8123], ["Y", 0.0555, 0.6967, 0.8079], ["Y", 0.1114, 0.1019, 0.8071], ["O", 0.2977, 0.6568, 0.6521], ["O", 0.1644, 0.4, 0.7589], ["O", 0.0945, 0.1095, 0.8558], ["Y", 0.0318, 0.6873, 0.9285], ["Y", 0.7761, 0.7438, 0.7917], ["O", 0.4786, 0.5012, 0.6553], ["O", 0.5696, 0.6787, 0.7169], ["O", 0.0607, 0.1347, 0.7069], ["O", 0.4102, 0.3444, 0.7167], ["Y", 0.3581, 0.9909, 0.6753], ["O", 0.9807, 0.3707, 0.703], ["O", 0.1839, 0.8296, 0.9591], ["O", 0.7059, 0.8517, 0.6547], ["O", 0.4033, 0.6231, 0.859], ["O", 0.9575, 0.1663, 0.7961], ["O", 0.2941, 0.6237, 0.9595], ["O", 0.6462, 0.7077, 0.9059], ["O", 0.943, 0.4516, 0.8191], ["Y", 0.1233, 0.4424, 0.933], ["O", 0.8508, 0.5941, 0.7792], ["O", 0.9112, 0.8577, 0.694], ["O", 0.2248, 0.6356, 0.8185], ["O", 0.6545, 0.185, 0.8269], ["O", 0.7844, 0.6215, 0.6502], ["Y", 0.623, 0.4458, 0.6809], ["O", 0.8519, 0.891, 0.7552], ["Y", 0.3841, 0.5114, 0.7407], ["Y", 0.5631, 0.2676, 0.8655], ["Y", 0.7151, 0.2232, 0.9296], ["O", 0.2409, 0.9443, 0.7186], ["O", 0.5263, 0.2523, 0.7793], ["Y", 0.3163, 0.4018, 0.8656], ["O", 0.6662, 0.3449, 0.9589], ["O", 0.6532, 0.4505, 0.8314], ["O", 0.5124, 0.4219, 0.8863], ["O", 0.8553, 0.3243, 0.7594], ["O", 0.7602, 0.4176, 0.8954], ["O", 0.5559, 0.0305, 0.959], ["O", 0.4988, 0.8946, 0.837], ["Ta", 0.9867, 0.1683, 0.8803], ["Y", 0.2529, 0.283, 0.6794], ["O", 0.816, 0.5414, 0.7063], ["Y", 0.7371, 0.6141, 0.8662], ["Y", 0.7115, 0.1831, 0.6796], ["O", 0.5358, 0.1359, 0.9027], ["O", 0.9076, 0.7488, 0.9002]]}, "structure_after_r2scan": {"lattice_angstrom": [[9.567, 5.524, 0.0], [-9.567, 5.524, 0.0], [0.0, 0.0, 45.843]], "sites_fractional": [["Ga", 0.9975, 0.5038, 0.6106], ["Ga", 0.166, 0.8355, 0.612], ["Ga", 0.0062, 0.0057, 0.6105], ["Ga", 0.1626, 0.3384, 0.6116], ["Ga", 0.3258, 0.6662, 0.6118], ["Ga", 0.337, 0.1702, 0.6139], ["Ga", 0.4966, 0.5007, 0.614], ["Ga", 0.6744, 0.8381, 0.6128], ["Ga", 0.5083, 0.003, 0.6124], ["Ga", 0.6707, 0.3342, 0.6124], ["Ga", 0.8229, 0.6605, 0.6115], ["Ga", 0.8373, 0.1651, 0.6124], ["N", 0.1647, 0.6698, 0.597], ["N", 0.3376, 0.0031, 0.5991], ["N", 0.1727, 0.1745, 0.5983], ["N", 0.3319, 0.5019, 0.5983], ["N", 0.5017, 0.8316, 0.5996], ["N", 0.5027, 0.3368, 0.5993], ["N", 0.6606, 0.6671, 0.5982], ["N", 0.8365, 0.0006, 0.5973], ["N", 0.6721, 0.1682, 0.5979], ["N", 0.8318, 0.5002, 0.5969], ["N", 0.9958, 0.8322, 0.5987], ["N", 0.9968, 0.3354, 0.5977], ["Ga", 0.1666, 0.6672, 0.555], ["Ga", 0.3343, 0.0009, 0.5561], ["Ga", 0.1684, 0.1684, 0.5556], ["Ga", 0.3337, 0.5003, 0.5558], ["Ga", 0.5004, 0.833, 0.5562], ["Ga", 0.5004, 0.334, 0.5564], ["Ga", 0.6653, 0.6665, 0.5557], ["Ga", 0.8333, 0.9999, 0.5551], ["Ga", 0.6677, 0.1672, 0.5557], ["Ga", 0.8329, 0.4997, 0.555], ["Ga", 0.9992, 0.8327, 0.5558], ["Ga", 0.9992, 0.3333, 0.5553], ["N", 0.0, 0.5, 0.5414], ["N", 0.1667, 0.8333, 0.5414], ["N", 0.0, 0.0, 0.5414], ["N", 0.1667, 0.3333, 0.5414], ["N", 0.3333, 0.6667, 0.5414], ["N", 0.3333, 0.1667, 0.5414], ["N", 0.5, 0.5, 0.5414], ["N", 0.6667, 0.8333, 0.5414], ["N", 0.5, 0.0, 0.5414], ["N", 0.6667, 0.3333, 0.5414], ["N", 0.8333, 0.6667, 0.5414], ["N", 0.8333, 0.1667, 0.5414], ["Ga", 0.0, 0.5, 0.4987], ["Ga", 0.1667, 0.8333, 0.4987], ["Ga", 0.0, 0.0, 0.4987], ["Ga", 0.1667, 0.3333, 0.4987], ["Ga", 0.3333, 0.6667, 0.4987], ["Ga", 0.3333, 0.1667, 0.4987], ["Ga", 0.5, 0.5, 0.4987], ["Ga", 0.6667, 0.8333, 0.4987], ["Ga", 0.5, 0.0, 0.4987], ["Ga", 0.6667, 0.3333, 0.4987], ["Ga", 0.8333, 0.6667, 0.4987], ["Ga", 0.8333, 0.1667, 0.4987], ["N", 0.1667, 0.6667, 0.4848], ["N", 0.3333, 1.0, 0.4848], ["N", 0.1667, 0.1667, 0.4848], ["N", 0.3333, 0.5, 0.4848], ["N", 0.5, 0.8333, 0.4848], ["N", 0.5, 0.3333, 0.4848], ["N", 0.6667, 0.6667, 0.4848], ["N", 0.8333, 1.0, 0.4848], ["N", 0.6667, 0.1667, 0.4848], ["N", 0.8333, 0.5, 0.4848], ["N", 0.0, 0.8333, 0.4848], ["N", 1.0, 0.3333, 0.4848], ["Ga", 0.1667, 0.6667, 0.4421], ["Ga", 0.3333, 1.0, 0.4421], ["Ga", 0.1667, 0.1667, 0.4421], ["Ga", 0.3333, 0.5, 0.4421], ["Ga", 0.5, 0.8333, 0.4421], ["Ga", 0.5, 0.3333, 0.4421], ["Ga", 0.6667, 0.6667, 0.4421], ["Ga", 0.8333, 1.0, 0.4421], ["Ga", 0.6667, 0.1667, 0.4421], ["Ga", 0.8333, 0.5, 0.4421], ["Ga", 0.0, 0.8333, 0.4421], ["Ga", 1.0, 0.3333, 0.4421], ["N", 0.0, 0.5, 0.4281], ["N", 0.1667, 0.8333, 0.4281], ["N", 0.0, 0.0, 0.4281], ["N", 0.1667, 0.3333, 0.4281], ["N", 0.3333, 0.6667, 0.4281], ["N", 0.3333, 0.1667, 0.4281], ["N", 0.5, 0.5, 0.4281], ["N", 0.6667, 0.8333, 0.4281], ["N", 0.5, 0.0, 0.4281], ["N", 0.6667, 0.3333, 0.4281], ["N", 0.8333, 0.6667, 0.4281], ["N", 0.8333, 0.1667, 0.4281], ["Ga", 0.0, 0.5, 0.3854], ["Ga", 0.1667, 0.8333, 0.3854], ["Ga", 0.0, 0.0, 0.3854], ["Ga", 0.1667, 0.3333, 0.3854], ["Ga", 0.3333, 0.6667, 0.3854], ["Ga", 0.3333, 0.1667, 0.3854], ["Ga", 0.5, 0.5, 0.3854], ["Ga", 0.6667, 0.8333, 0.3854], ["Ga", 0.5, 0.0, 0.3854], ["Ga", 0.6667, 0.3333, 0.3854], ["Ga", 0.8333, 0.6667, 0.3854], ["Ga", 0.8333, 0.1667, 0.3854], ["N", 0.1667, 0.6667, 0.3715], ["N", 0.3333, 1.0, 0.3715], ["N", 0.1667, 0.1667, 0.3715], ["N", 0.3333, 0.5, 0.3715], ["N", 0.5, 0.8333, 0.3715], ["N", 0.5, 0.3333, 0.3715], ["N", 0.6667, 0.6667, 0.3715], ["N", 0.8333, 1.0, 0.3715], ["N", 0.6667, 0.1667, 0.3715], ["N", 0.8333, 0.5, 0.3715], ["N", 0.0, 0.8333, 0.3715], ["N", 1.0, 0.3333, 0.3715], ["H", 0.3333, 1.0, 0.3492], ["H", 0.1667, 0.1667, 0.3492], ["H", 0.3333, 0.5, 0.3492], ["H", 0.5, 0.8333, 0.3492], ["H", 0.6667, 0.6667, 0.3492], ["H", 0.6667, 0.1667, 0.3492], ["H", 0.8333, 0.5, 0.3492], ["H", 0.0, 0.8333, 0.3492], ["H", 1.0, 0.3333, 0.3492], ["Ga", 0.9946, 0.4995, 0.9979], ["Ga", 0.168, 0.8319, 0.9987], ["Ga", 0.0028, 0.9964, 0.0022], ["Ga", 0.1658, 0.3284, 0.0021], ["Ga", 0.3206, 0.6564, 0.9993], ["Ga", 0.3369, 0.1615, 0.9974], ["Ga", 0.4963, 0.5004, 0.9989], ["Ga", 0.6665, 0.8328, 0.0009], ["Ga", 0.5067, 0.0007, 0.9979], ["Ga", 0.665, 0.3365, 0.9989], ["Ga", 0.8322, 0.6648, 0.9977], ["Ga", 0.8349, 0.1667, 0.0085], ["N", 0.1605, 0.6624, 0.0138], ["N", 0.3381, 0.9978, 0.0129], ["N", 0.1713, 0.1634, 0.0145], ["N", 0.3309, 0.4972, 0.0145], ["N", 0.4947, 0.828, 0.0127], ["N", 0.4973, 0.3326, 0.0128], ["N", 0.6669, 0.6654, 0.0135], ["N", 0.8342, 0.999, 0.0152], ["N", 0.6679, 0.1697, 0.014], ["N", 0.831, 0.4996, 0.0134], ["N", 0.9994, 0.8273, 0.014], ["N", 0.0003, 0.3361, 0.0146], ["Ga", 0.1658, 0.6664, 0.0561], ["Ga", 0.3336, 0.9998, 0.0556], ["Ga", 0.1686, 0.1663, 0.0567], ["Ga", 0.3342, 0.5006, 0.0566], ["Ga", 0.4983, 0.8324, 0.0558], ["Ga", 0.4988, 0.3331, 0.0557], ["Ga", 0.6671, 0.6657, 0.0561], ["Ga", 0.8334, 0.998, 0.058], ["Ga", 0.6642, 0.1672, 0.0572], ["Ga", 0.8333, 0.5006, 0.0559], ["Ga", 0.9998, 0.8309, 0.0563], ["Ga", 0.0021, 0.3365, 0.0575], ["N", 0.0, 0.5, 0.0706], ["N", 0.1667, 0.8333, 0.0706], ["N", 0.0, 0.0, 0.0706], ["N", 0.1667, 0.3333, 0.0706], ["N", 0.3333, 0.6667, 0.0706], ["N", 0.3333, 0.1667, 0.0706], ["N", 0.5, 0.5, 0.0706], ["N", 0.6667, 0.8333, 0.0706], ["N", 0.5, 0.0, 0.0706], ["N", 0.6667, 0.3333, 0.0706], ["N", 0.8333, 0.6667, 0.0706], ["N", 0.8333, 0.1667, 0.0706], ["Ga", 0.0, 0.5, 0.1133], ["Ga", 0.1667, 0.8333, 0.1133], ["Ga", 0.0, 0.0, 0.1133], ["Ga", 0.1667, 0.3333, 0.1133], ["Ga", 0.3333, 0.6667, 0.1133], ["Ga", 0.3333, 0.1667, 0.1133], ["Ga", 0.5, 0.5, 0.1133], ["Ga", 0.6667, 0.8333, 0.1133], ["Ga", 0.5, 0.0, 0.1133], ["Ga", 0.6667, 0.3333, 0.1133], ["Ga", 0.8333, 0.6667, 0.1133], ["Ga", 0.8333, 0.1667, 0.1133], ["N", 0.1667, 0.6667, 0.1273], ["N", 0.3333, 1.0, 0.1273], ["N", 0.1667, 0.1667, 0.1273], ["N", 0.3333, 0.5, 0.1273], ["N", 0.5, 0.8333, 0.1273], ["N", 0.5, 0.3333, 0.1273], ["N", 0.6667, 0.6667, 0.1273], ["N", 0.8333, 1.0, 0.1273], ["N", 0.6667, 0.1667, 0.1273], ["N", 0.8333, 0.5, 0.1273], ["N", 0.0, 0.8333, 0.1273], ["N", 1.0, 0.3333, 0.1273], ["Ga", 0.1667, 0.6667, 0.17], ["Ga", 0.3333, 1.0, 0.17], ["Ga", 0.1667, 0.1667, 0.17], ["Ga", 0.3333, 0.5, 0.17], ["Ga", 0.5, 0.8333, 0.17], ["Ga", 0.5, 0.3333, 0.17], ["Ga", 0.6667, 0.6667, 0.17], ["Ga", 0.8333, 1.0, 0.17], ["Ga", 0.6667, 0.1667, 0.17], ["Ga", 0.8333, 0.5, 0.17], ["Ga", 0.0, 0.8333, 0.17], ["Ga", 1.0, 0.3333, 0.17], ["N", 0.0, 0.5, 0.1839], ["N", 0.1667, 0.8333, 0.1839], ["N", 0.0, 0.0, 0.1839], ["N", 0.1667, 0.3333, 0.1839], ["N", 0.3333, 0.6667, 0.1839], ["N", 0.3333, 0.1667, 0.1839], ["N", 0.5, 0.5, 0.1839], ["N", 0.6667, 0.8333, 0.1839], ["N", 0.5, 0.0, 0.1839], ["N", 0.6667, 0.3333, 0.1839], ["N", 0.8333, 0.6667, 0.1839], ["N", 0.8333, 0.1667, 0.1839], ["Ga", 0.0, 0.5, 0.2266], ["Ga", 0.1667, 0.8333, 0.2266], ["Ga", 0.0, 0.0, 0.2266], ["Ga", 0.1667, 0.3333, 0.2266], ["Ga", 0.3333, 0.6667, 0.2266], ["Ga", 0.3333, 0.1667, 0.2266], ["Ga", 0.5, 0.5, 0.2266], ["Ga", 0.6667, 0.8333, 0.2266], ["Ga", 0.5, 0.0, 0.2266], ["Ga", 0.6667, 0.3333, 0.2266], ["Ga", 0.8333, 0.6667, 0.2266], ["Ga", 0.8333, 0.1667, 0.2266], ["N", 0.1667, 0.6667, 0.2406], ["N", 0.3333, 1.0, 0.2406], ["N", 0.1667, 0.1667, 0.2406], ["N", 0.3333, 0.5, 0.2406], ["N", 0.5, 0.8333, 0.2406], ["N", 0.5, 0.3333, 0.2406], ["N", 0.6667, 0.6667, 0.2406], ["N", 0.8333, 1.0, 0.2406], ["N", 0.6667, 0.1667, 0.2406], ["N", 0.8333, 0.5, 0.2406], ["N", 0.0, 0.8333, 0.2406], ["N", 1.0, 0.3333, 0.2406], ["H", 0.3333, 1.0, 0.2628], ["H", 0.1667, 0.1667, 0.2628], ["H", 0.3333, 0.5, 0.2628], ["H", 0.5, 0.8333, 0.2628], ["H", 0.6667, 0.6667, 0.2628], ["H", 0.6667, 0.1667, 0.2628], ["H", 0.8333, 0.5, 0.2628], ["H", 0.0, 0.8333, 0.2628], ["H", 1.0, 0.3333, 0.2628], ["O", 0.1341, 0.3008, 0.9632], ["O", 0.0504, 0.3304, 0.8546], ["Y", 0.595, 0.8203, 0.8713], ["Ta", 0.1295, 0.5037, 0.6775], ["O", 0.5208, 0.5739, 0.7829], ["O", 0.3785, 0.7079, 0.7575], ["Y", 0.461, 0.3735, 0.8044], ["Y", 0.9702, 0.2257, 0.7407], ["Y", 0.4403, 0.7022, 0.8066], ["Y", 0.9484, 0.5215, 0.7367], ["Y", 0.4892, 0.711, 0.9383], ["O", 0.9075, 0.2655, 0.9066], ["Y", 0.4022, 0.1582, 0.7398], ["O", 0.0055, 0.5263, 0.651], ["O", 0.9848, 0.8694, 0.8125], ["O", 0.6756, 0.8463, 0.9612], ["O", 0.1091, 0.5784, 0.8969], ["O", 0.6913, 0.7461, 0.8384], ["O", 0.9781, 0.4873, 0.9576], ["O", 0.3334, 0.1411, 0.9569], ["O", 0.3768, 0.183, 0.8346], ["Y", 0.6239, 0.4816, 0.9304], ["O", 0.4411, 0.8226, 0.904], ["O", 0.7754, 0.0398, 0.7082], ["Ta", 0.2957, 0.8066, 0.7384], ["Y", 0.042, 0.9508, 0.7334], ["Y", 0.7447, 0.0525, 0.8176], ["O", 0.0023, 0.9863, 0.9631], ["O", 0.1984, 0.106, 0.7644], ["O", 0.532, 0.1739, 0.7027], ["O", 0.284, 0.5003, 0.6978], ["O", 0.6812, 0.3253, 0.6522], ["O", 0.4941, 0.5198, 0.9588], ["Y", 0.9675, 0.698, 0.6751], ["Y", 0.1621, 0.1558, 0.9381], ["Y", 0.9357, 0.4484, 0.8674], ["O", 0.3402, 0.1726, 0.6546], ["O", 0.1621, 0.845, 0.6517], ["O", 0.2615, 0.3507, 0.8176], ["Y", 0.486, 0.6961, 0.6757], ["Y", 0.2784, 0.7485, 0.8658], ["Ta", 0.8758, 0.9938, 0.676], ["O", 0.534, 0.0099, 0.6523], ["O", 0.9774, 0.0362, 0.9081], ["O", 0.135, 0.6504, 0.7042], ["O", 0.1741, 0.3071, 0.9033], ["O", 0.4301, 0.8468, 0.7069], ["O", 0.1434, 0.362, 0.6516], ["Y", 0.0623, 0.8862, 0.8645], ["Y", 0.8384, 0.8478, 0.9334], ["O", 0.9502, 0.6523, 0.8525], ["O", 0.0257, 0.0444, 0.6501], ["Y", 0.745, 0.3678, 0.7945], ["O", 0.1188, 0.7135, 0.7594], ["O", 0.3941, 0.9598, 0.7645], ["O", 0.1979, 0.8676, 0.8973], ["O", 0.8444, 0.1361, 0.6523], ["Y", 0.0962, 0.4, 0.8046], ["Y", 0.3673, 0.9695, 0.9302], ["O", 0.8279, 0.6606, 0.9566], ["Y", 0.6362, 0.8649, 0.7396], ["O", 0.2239, 0.8764, 0.835], ["O", 0.7956, 0.0415, 0.8643], ["O", 0.6397, 0.8819, 0.7875], ["Y", 0.4187, 0.0294, 0.8118], ["Y", 0.0489, 0.6918, 0.8076], ["Y", 0.1097, 0.1003, 0.8071], ["O", 0.2969, 0.6547, 0.6521], ["O", 0.158, 0.3975, 0.7584], ["O", 0.0857, 0.1045, 0.8561], ["Y", 0.0264, 0.6861, 0.928], ["Y", 0.7707, 0.7401, 0.7915], ["O", 0.4782, 0.4988, 0.6549], ["O", 0.5645, 0.674, 0.7168], ["O", 0.0524, 0.1279, 0.7066], ["O", 0.4041, 0.3396, 0.7161], ["Y", 0.3549, 0.9891, 0.6751], ["O", 0.9791, 0.3676, 0.7029], ["O", 0.1794, 0.8267, 0.9589], ["O", 0.7054, 0.8508, 0.6547], ["O", 0.3967, 0.6193, 0.8587], ["O", 0.9525, 0.1602, 0.7954], ["O", 0.2896, 0.621, 0.9594], ["O", 0.6387, 0.7002, 0.9061], ["O", 0.9354, 0.4464, 0.8191], ["Y", 0.1173, 0.4413, 0.9327], ["O", 0.8443, 0.5887, 0.7791], ["O", 0.9096, 0.855, 0.6935], ["O", 0.2173, 0.6307, 0.8179], ["O", 0.6461, 0.1785, 0.8263], ["O", 0.7848, 0.6197, 0.6502], ["Y", 0.6186, 0.4393, 0.6811], ["O", 0.8441, 0.8834, 0.7544], ["Y", 0.3785, 0.5062, 0.7405], ["Y", 0.554, 0.2634, 0.8651], ["Y", 0.7085, 0.2236, 0.9294], ["O", 0.2375, 0.9427, 0.718], ["O", 0.52, 0.2501, 0.779], ["Y", 0.3062, 0.3969, 0.8652], ["O", 0.66, 0.3447, 0.9588], ["O", 0.6469, 0.445, 0.8316], ["O", 0.5004, 0.4145, 0.8861], ["O", 0.8505, 0.3189, 0.7595], ["O", 0.7523, 0.4183, 0.8949], ["O", 0.5516, 0.0292, 0.9587], ["O", 0.4932, 0.8886, 0.8365], ["Ta", 0.9783, 0.166, 0.88], ["Y", 0.2479, 0.2776, 0.6791], ["O", 0.8141, 0.5353, 0.7062], ["Y", 0.7325, 0.6091, 0.8663], ["Y", 0.7078, 0.1796, 0.6799], ["O", 0.5287, 0.1364, 0.9029], ["O", 0.905, 0.7513, 0.8997]]}, "definitions": "The barrier for holes is the channel's valence edge less the insulator's, and that for electrons is the insulator's conduction edge less the channel's. By our own rule, the glass's valence edge passes over one filled level for every 20 anions, which in oxides usually puts it 0.2 to 0.7 eV under the highest, and with nitrogen can put it further. Its conduction edge passes over up to as many empty levels that are spread over fewer than ten atoms.", "run_times": ["r²SCAN and HSE06 on the channel's crystal (4 atoms): 11 s on 16 vCPUs (Intel Xeon).", "melt, quench and vibrations of the glass with PET-MAD, 6 runs (99 atoms): 1,136 to 1,350 s each on 4 vCPUs (AMD EPYC, Intel Xeon).", "r²SCAN relaxation of the glass in the DFT code, 6 runs (99 atoms): 85 to 481 s each on 16 vCPUs (AMD EPYC, Intel Xeon).", "levels of the glass in the DFT code, once with HSE06 and twice with dielectric-dependent PBE0, 6 runs (99 atoms): 173 to 335 s each on 16 vCPUs (AMD EPYC).", "melt and quench of the insulator on the channel with PET-MAD, 10 runs (281 atoms): 1,402 to 5,610 s each on 16 vCPUs (AMD EPYC).", "r²SCAN relaxation of the stack in the DFT code, 10 runs (371 atoms): 332 to 709 s each on 16 vCPUs (AMD EPYC, Intel Xeon)."]}